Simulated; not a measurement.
{"formula": "Fe4CoRh3", "space_group": "P4/mmm", "property": "plasma frequency and Fermi velocity", "method": {"name": "r²SCAN", "program": "The DFT code and BoltzTraP2 26.3.1", "known_error": "In our tests on 28 metals, its plasma frequencies missed the measured ones by 13% in the median and were mostly too high, most of all in the magnets Fe and FeSn, at 1.7 and 2.6 times the measured."}, "notes": ["BoltzTraP2 interpolated the bands from 468 irreducible k-points. The sums over the Fermi surface are at 300 K, without spin–orbit coupling. The plasma frequency is Drude's, unscreened. All electrons are taken to have one mean free path λ, which isn't calculated. Correlations that make electrons heavier are left out.", "These are the figures of the magnetic order that is given, and can change much with that order.", "The remaining notes are on the crystal's structure and ground state.", "r²SCAN puts the magnetic metals Cr, Fe and Co too low in energy beside many of their compounds, so one that has been made can seem unstable, most of all where that element is among its competing phases.", "r²SCAN can give a metal moments that are too large, or that the real one lacks, and can choose the wrong order."], "caution": "The crystal's structure or ground state is in some doubt; see the notes after the results.", "values": {"plasma_frequency_eV": 5.27, "rms_fermi_velocity_1e5_m_per_s": 4.08, "resistivity_times_mean_free_path_1e-16_ohm_m2": 10.5, "lowest_plasma_frequency_eV": 5.1, "highest_plasma_frequency_eV": 5.36, "resistivity_times_mean_free_path_along_best_axis_1e-16_ohm_m2": 9.63, "resistivity_times_mean_free_path_along_worst_axis_1e-16_ohm_m2": 12.7, "spin_polarisation_of_current_percent": 61}, "structure": {"cell": {"a": 2.952, "c": 11.85}, "sites": [["Fe", "2g", 0, 0, 0.1141], ["Fe", "2g", 0, 0, 0.3712], ["Co", "1c", 0.5, 0.5, 0], ["Rh", "1d", 0.5, 0.5, 0.5], ["Rh", "2h", 0.5, 0.5, 0.2437]], "relaxed_in": "r²SCAN", "starting_structure": "a calculated one from the Alexandria database"}, "ground_state": {"method": "r²SCAN", "program": "dft", "energy_above_hull_meV_per_atom": 10, "magnetic_order": "ferromagnetic"}, "notes_on_the_results": {"notes": ["The plasma frequency is 5.36 eV in the ab plane and 5.10 along c, with a root mean square of 5.27.", "The resistivity times λ is 9.63 × 10⁻¹⁶ Ω m² in the ab plane and 12.7 along c, with a harmonic mean of 10.5.", "The mean plasma frequency is 4.73 eV for the majority spin and 2.33 eV for the minority spin, which add in squares. In these sums the two spins have 0.12 and 0.71 states per eV and atom, with root-mean-square velocities of 9.78 and 1.95 × 10⁵ m/s. With one relaxation time, the current's spin polarisation is 61%, in favour of the majority spin.", "The remaining notes are on the crystal's structure and ground state.", "The ground state leaves out spin–orbit coupling, which is strong on Rh, and can change or remove the moments, and with them the order and any gap."]}, "run_times": {"this_property": ["r²SCAN single point with band energies, 6 runs (8 atoms, 864 k-points, spin-polarised): from 9 s (bands at 234 k-points) to 23 s (bands at 198 k-points) on 16 vCPUs, summing to 93 s.", "BoltzTraP2, band interpolation and Boltzmann transport, 3 runs (8 atoms): from 36 s (16 bands, 84 irreducible k-points) to 52 s (17 bands, 468 irreducible k-points) on 4 vCPUs (AMD EPYC), summing to 2.1 min.", "Together these used 33 vCPU-minutes."]}}